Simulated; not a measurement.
{"formula": "YTa3O9", "space_group": "P2_1/m", "property": "electric field gradients and quadrupole couplings", "method": {"name": "r²SCAN", "program": "dft", "known_error": "In our tests on 74 crystals, 83 quadrupole couplings of various elements lay typically 10% from the measured ones, and within 25% four times in five, though small ones can be far off."}, "notes": ["The gradients are for atoms at rest. Vzz is the tensor's principal value of largest size. A coupling is the size of eQVzz/h, for the isotope's tabulated quadrupole moment Q (Stone, IAEA, INDC(NDS)-0833, 2021). A site's number counts its element's sites in the structure's order.", "Spin–orbit coupling is left out, which can move the gradients at and beside Ta. In our tests it moved some heavy elements' by next to nothing, and Bi's in Bi₂Se₃ by over half.", "The remaining notes are on the crystal's structure and ground state.", "In a wide-gap oxide of Ti, V, Nb, Ta, Mo or W, the gap in r²SCAN is typically 0 to 15% below the measured edge of absorption, by our tests."], "caution": "Some of these results are doubtful; see the notes after them.", "structure": {"cell": {"a": 5.261, "b": 7.449, "c": 8.221, "beta": 92.45}, "sites": [["Y", "2e", 0.034, 0.25, 0.4351], ["Ta", "2a", 0, 0, 0], ["Ta", "4f", 0.4724, 0.0076, 0.6978], ["O", "2e", 0.0994, 0.25, 0.979], ["O", "2e", 0.3357, 0.25, 0.6546], ["O", "2e", 0.4232, 0.25, 0.3126], ["O", "4f", 0.148, 0.5641, 0.7844], ["O", "4f", 0.2589, 0.5428, 0.467], ["O", "4f", 0.3254, 0.556, 0.1196]], "relaxed_in": "r²SCAN", "starting_structure": "a calculated one from the Materials Project"}, "values": {"sites": {"Y": {"Vzz_1e21_V_per_m2": 4.57, "asymmetry": 0.55}, "Ta1": {"Vzz_1e21_V_per_m2": -27.3, "asymmetry": 0.68, "isotope": "181Ta", "quadrupole_coupling_size_MHz": 2093, "highest_NQR_line_MHz": 427}, "Ta2": {"Vzz_1e21_V_per_m2": -10.3, "asymmetry": 0.87, "isotope": "181Ta", "quadrupole_coupling_size_MHz": 786, "highest_NQR_line_MHz": 155}, "O1": {"Vzz_1e21_V_per_m2": 0.58, "asymmetry": 0.64, "Vzz_axis": "along b", "isotope": "17O", "quadrupole_coupling_size_MHz": 0.359, "highest_NQR_line_MHz": 0.101}, "O2": {"Vzz_1e21_V_per_m2": -1.97, "asymmetry": 0.87, "Vzz_axis": "at 90° to its shortest bond (to Ta)", "isotope": "17O", "quadrupole_coupling_size_MHz": 1.22, "highest_NQR_line_MHz": 0.329}, "O3": {"Vzz_1e21_V_per_m2": -2.93, "asymmetry": 0.63, "Vzz_axis": "along c", "isotope": "17O", "quadrupole_coupling_size_MHz": 1.81, "highest_NQR_line_MHz": 0.51}, "O4": {"Vzz_1e21_V_per_m2": 3.03, "asymmetry": 0.94, "Vzz_axis": "towards a neighbouring Ta", "isotope": "17O", "quadrupole_coupling_size_MHz": 1.87, "highest_NQR_line_MHz": 0.5}, "O5": {"Vzz_1e21_V_per_m2": -1.4, "asymmetry": 0.47, "Vzz_axis": "at 70° to its shortest bond (to Ta)", "isotope": "17O", "quadrupole_coupling_size_MHz": 0.864, "highest_NQR_line_MHz": 0.249}, "O6": {"Vzz_1e21_V_per_m2": -1.39, "asymmetry": 0.73, "Vzz_axis": "at 61° to its shortest bond (to Ta)", "isotope": "17O", "quadrupole_coupling_size_MHz": 0.86, "highest_NQR_line_MHz": 0.238}}}, "ground_state": {"method": "r²SCAN", "program": "dft", "energy_above_hull_meV_per_atom": 1, "magnetic_order": "none"}, "notes_on_the_results": {"notes": ["By Löwdin's projections, O2's p orbital along the axis of Vzz holds 1.69 electrons, and the two across it 1.64 each on average; O3's p orbital along the axis of Vzz holds 1.71 electrons, and the two across it 1.64 each on average; O4's p orbital along the axis of Vzz holds 1.61 electrons, and the two across it 1.68 each on average. These counts move charge from anions to cations, so they compare only between sites with like neighbours, and to about 0.03 electron. In our tests an imbalance of under 0.2 electron followed the gradient poorly.", "Where the asymmetry is near 1, Vzz's sign and axis say little.", "The remaining notes are on the crystal's structure and ground state.", "Learned potentials relaxed some other structures of this formula and put them higher, and DFT didn't calculate them, so one may still be lower."]}, "run_times": {"this_property": ["r²SCAN single point with electric field gradients (26 atoms, 126 k-points): 10 s on 16 vCPUs (AMD EPYC).", "r²SCAN single point (26 atoms, 126 k-points): 15 s on 16 vCPUs (AMD EPYC).", "Together these used 6.7 vCPU-minutes."]}}